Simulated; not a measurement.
{"formula": "Sc6AsP2Se3", "space_group": "C2/m", "property": "Bader charges", "method": {"name": "r²SCAN, with Bader's analysis of the density", "program": "our DFT code", "known_error": "In our tests on over 100 crystals, our DFT code's and VASP's mean charges of an element differed by 0.01 e in the median, and by about 0.3 e at most, in perchlorates, where our DFT code's match a calculation with all the electrons."}, "notes": ["A Bader charge is not an oxidation state: in a salt it's usually smaller, and in an alloy it also counts how the atoms share the space.", "Our own script averages the atoms' charges, and gives any maximum of the density on a bond between two like atoms of a non-metal or metalloid to those atoms.", "Electrons between the atoms, as in an electride, count as an atom's unless the density has a maximum there."], "values": {"mean_charges_e": {"Sc": 1.66, "As": -1.79, "P": -1.94, "Se": -1.43}, "mean_basin_volumes_Å3": {"Sc": 11.0, "As": 29.2, "P": 27.7, "Se": 29.4}}, "structure": {"cell": {"a": 16.77, "b": 3.812, "c": 7.707, "beta": 104.07}, "sites": [["Sc", "4i", 0.1656, 0, 0.1028], ["Sc", "4i", 0.173, 0, 0.5706], ["Sc", "4i", 0.4931, 0, 0.7539], ["As", "2a", 0, 0, 0], ["P", "4i", 0.3331, 0, 0.6653], ["Se", "2c", 0, 0, 0.5], ["Se", "4i", 0.3345, 0, 0.166]], "relaxed_in": "r²SCAN", "starting_structure": "a calculated one from the Alexandria database"}, "ground_state": {"method": "r²SCAN", "program": "our DFT code", "energy_above_hull_meV_per_atom": 10, "magnetic_order": "none"}, "run_times": {"this_property": ["Our DFT code, r²SCAN single point with Bader charges (12 atoms, 450 k-points): 18 s on 16 vCPUs (AMD EPYC)."]}}